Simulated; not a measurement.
{"property": "binding energies and charge levels of a defect pair", "host": "rock-salt MgO", "formula": "MgO", "space_group": "Fm-3m", "defect": "Al on a site of Mg next to F on a site of O", "symbol": "Al_Mg–F_O", "method": "The defects' values and the gaps are calculated by DFT, and not measured. The main ones are the hybrid HSE06's, with PBE0's and r²SCAN's beside them where those were obtained. The program is the DFT code, a plane-wave PAW code, at 420 eV, with one mean-value k-point in each supercell. In every functional the cell is held at r²SCAN's lattice, and the host's sites and the distances between them are r²SCAN's. At each charge r²SCAN relaxed many starts in the small cell (sites, bonds made or broken, spins and random moves), and the best of those in the main cell. HSE06 then relaxed the best few at the charges that might be stable, with further starts where a carrier might settle on one atom. PBE0, whose gap is wider, relaxed HSE06's lowest states again. Charged cells have Kumagai and Oba's correction (Phys. Rev. B 89, 195205), by our own code, with the static permittivity. Band edges are the perfect crystal's in the same functional, a hybrid's from a coarse mesh plus r²SCAN's change to a fine one, and they aren't shifted to the measured gap. As a check of the size, r²SCAN's lowest structures were relaxed again in the large cell. There is no spin–orbit coupling, dispersion term or vibrational energy. Each run's spin is collinear and fixed. Open shells with no net spin were tried only on dangling bonds in a covalent crystal, or where some moments had turned over by themselves. Holes on separate anions were mostly tried only with parallel spins, so their net spin is undecided.", "known_error": "Against 60 measured levels of pairs, most of them in Si and none a deep one in an oxide, this method's HSE06 missed by 0.09 eV on average and by at most 0.42, so close levels or spins may be in the wrong order, and 14 of the 60 came out metastable or at or beyond a band's edge. Against 18 measured binding energies HSE06 missed by 0.21 eV on average and by at most 0.74, nearly always binding too strongly. Other functionals' values weren't checked against measurements. Levels in wide-gap oxides and nitrides are probably less sure, since they move with the share of exact exchange. The large cell moved about 95% of r²SCAN's levels and bindings by 0.09 eV or less, though it tends to move a layered host's further. Searching 61 defects again, with three times the random moves, found a lower state in HSE06 for 5 of them, by 0.2 to 0.5 eV, and at 7 of 183 stable charges.", "definitions": "The two parts are nearest neighbours of their kinds of site, and an interstitial lies beside its partner or on an atom beside it. A binding energy is the separate parts' energy less the pair's, so it's positive where they attract. At a fixed charge the parts share it in the cheapest way that their counted states allow, which may leave a hole (h⁺) or an electron (e⁻) to the crystal. At a given Fermi level each has its own stable charge, and electrons come and go at that level. A neutral defect is the lowest of its neutral state and its charged ones with their carriers given to the crystal, at the band's edge or self-trapped. Each charge has the lowest sites, shape and spin that were found for it, so a level may join states on unlike sites. Levels are thermodynamic. Stable charges, structures and unlabelled values are HSE06's. A level at or just beyond an edge is of a localised state, and may lie inside the real gap, above all where HSE06's is too narrow. Another functional's values are for the same charges, from its own valence band, and may lie outside its own gap. They're left out where no such state was obtained in it, or its lowest isn't counted. A state isn't counted if a carrier has over 30% of its weight spread on the far half of the atoms, so shallow, hydrogen-like levels are missing, and such a donor or acceptor shows as charged across the gap. Nor is one in which the host breaks down at an extreme charge, by joining its anions with more holes than the parts bring or by further atoms leaving their sites, though most that have a milder charge's shape do count, as do most pairs with v_O at +2. Such states weren't searched in full. A state's energy is its cell's less the perfect cell's, with its electrons exchanged at the valence band's top and no reservoir for its atoms. Its nearest atoms are in Å from its middle. An atom's moment is the spin in its share of the cell, which can be a neighbour's dangling bond's. A small v is a vacancy.", "notes_with_values_in_HSE06_unless_they_name_another_method": [], "band_gap_eV": {"HSE06": 6.54, "PBE0": 7.28, "r2SCAN": 5.68}, "binding_energies": {"at_fixed_charge": [{"reaction": "Al_Mg(+1) + F_O(+1) → Al_Mg–F_O(+2)", "binding_eV": {"HSE06": -0.58, "PBE0": -0.58, "r2SCAN": -0.59, "r2SCAN_in_the_large_cell": -0.59}}, {"reaction": "Al_Mg(+1) + F_O(+1) + 2 e⁻ → Al_Mg–F_O(0)", "binding_eV": {"HSE06": 0.67}}], "by_fermi_level_in_HSE06": [{"fermi_level": "the valence band's top", "reaction": "Al_Mg(+1) + F_O(+1) → Al_Mg–F_O(+2)", "binding_eV": {"HSE06": -0.58}}, {"fermi_level": "mid-gap", "reaction": "Al_Mg(+1) + F_O(+1) → Al_Mg–F_O(+2)", "binding_eV": {"HSE06": -0.58}}, {"fermi_level": "the conduction band's bottom", "reaction": "Al_Mg(+1) + F_O(+1) + 2 e⁻ → Al_Mg–F_O(0)", "binding_eV": {"HSE06": 0.67}}], "between_neutral_defects_in_HSE06": {"binding_eV": {"HSE06": 0.67}, "with_their_carriers_in_the_crystal": ["Al_Mg(+1)", "F_O(+1)"]}, "further_apart_in_r2SCAN": {"charge": 2, "about": "Some pairings beyond nearest neighbours, on the nearest pair's kinds of site, each relaxed once at its spin, with no search. A negative energy means that it's bound more strongly.", "pairings": [{"sites_apart_Å": 3.64, "energy_above_the_nearest_pair_eV": {"r2SCAN": -0.28}}, {"sites_apart_Å": 4.7, "energy_above_the_nearest_pair_eV": {"r2SCAN": -0.27}}]}}, "stable_charges_in_HSE06": [2, 0], "charge_transition_levels": [{"transition": "(+2/0)", "above_valence_band_eV": {"HSE06": 5.91, "PBE0": 6.3, "r2SCAN": 5.2, "r2SCAN_in_the_large_cell": 5.21}, "below_conduction_band_in_HSE06_eV": 0.63}], "levels_of_metastable_charges_between": [{"transition": "(+2/+1)", "above_valence_band_eV": {"HSE06": 6.03, "r2SCAN": 5.22}, "below_conduction_band_in_HSE06_eV": 0.52}, {"transition": "(+1/0)", "above_valence_band_eV": {"HSE06": 5.8, "r2SCAN": 5.17}, "below_conduction_band_in_HSE06_eV": 0.74}], "parts_alone": {"Al_Mg": {"stable_charges_in_HSE06": [1], "charge_transition_levels": []}, "F_O": {"stable_charges_in_HSE06": [1], "charge_transition_levels": [], "levels_at_or_just_beyond_an_edge_in_HSE06": [{"transition": "(+1/-1)", "above_valence_band_eV": {"HSE06": 6.85, "PBE0": 7.25, "r2SCAN": 6.15, "r2SCAN_in_the_large_cell": 6.15}, "below_conduction_band_in_HSE06_eV": -0.31, "below_conduction_band_in_PBE0_eV": 0.03}]}}, "states": [{"method": "HSE06", "charge": 2, "stable_for_fermi_levels_eV": [0.0, 5.91], "net_spin_μB": 0, "structure": "One Al lies on a 6-fold site of Mg, with 5 O at 1.84 to 1.93 Å and 1 F at 2.31 Å. One F lies on a 6-fold site of O, with 5 Mg at 2.19 to 2.21 Å and 1 Al at 2.31 Å. Those two atoms are 2.31 Å apart.", "energy_eV": {"HSE06": 1138.952}, "of_which_Kumagai_Oba_correction_eV": 0.676, "nearest_atoms": ["Al -1.16 0.00 0.00", "F 1.16 0.00 0.00", "O -2.99 0.00 0.00", "O -0.94 0.00 1.91", "O -0.94 -1.91 0.00", "O -0.94 0.00 -1.91", "O -0.94 1.92 0.00", "Mg 1.16 0.00 -2.19", "Mg 1.16 -2.19 0.00", "Mg 1.16 2.20 0.00", "Mg 1.16 0.00 2.19", "Mg 3.37 0.00 0.00", "Mg -3.09 0.00 2.13", "Mg -3.10 -2.13 0.00", "Mg -3.10 0.00 -2.13", "Mg -3.10 2.13 0.00", "O 1.14 -2.07 -2.07", "O 1.14 2.08 -2.07", "O 3.23 0.00 -2.08", "O 3.23 -2.08 0.00", "O 1.14 -2.07 2.07", "O 3.23 0.00 2.08", "O 1.14 2.08 2.07", "O 3.23 2.08 0.00"]}, {"method": "HSE06", "charge": 1, "stable_for_fermi_levels_eV": null, "net_spin_μB": 1, "structure": "One Al lies on a 6-fold site of Mg, with 5 O at 1.86 to 2.04 Å. One F lies 0.42 Å from a 6-fold site of O, with 5 Mg at 1.89 to 2.19 Å. Those two atoms are 2.68 Å apart. Its largest moments, in μB, are 0.34 on Al and 0.15 on F.", "energy_eV": {"HSE06": 1144.978}, "of_which_Kumagai_Oba_correction_eV": 0.173}, {"method": "HSE06", "charge": 0, "stable_for_fermi_levels_eV": [5.91, 6.54], "net_spin_μB": 0, "structure": "One Al lies on a 6-fold site of Mg, with 5 O at 1.92 to 2.22 Å. One F lies 0.62 Å from a 6-fold site of O, with 5 Mg at 1.81 to 2.36 Å. Those two atoms are 2.75 Å apart.", "energy_eV": {"HSE06": 1150.78}, "of_which_Kumagai_Oba_correction_eV": 0, "nearest_atoms": ["Al -1.36 0.11 -0.13", "F 1.36 -0.11 0.13", "Mg 3.16 0.05 -0.05", "O -3.28 0.06 -0.07", "Mg 0.77 0.05 2.07", "Mg 0.77 -2.06 -0.05", "O -1.44 0.06 -2.25", "O -1.43 2.25 -0.06", "O -1.38 -2.09 -0.06", "O -1.37 0.06 2.09", "Mg 0.74 2.14 -0.06", "Mg 0.74 0.06 -2.15", "O 2.98 0.06 2.09", "O 2.97 -2.09 -0.06", "O 2.93 2.15 -0.06", "O 2.93 0.05 -2.15", "O 0.78 -2.04 2.04", "Mg -1.34 2.17 -2.17"]}, {"method": "HSE06", "charge": -1, "stable_for_fermi_levels_eV": null, "net_spin_μB": 1, "structure": "One Al lies 0.38 Å from a 6-fold site of Mg, with 3 O at 1.96 to 2.31 Å. One F lies 0.81 Å from a 6-fold site of O, with 3 Mg at 1.84 to 1.93 Å. Those two atoms are 2.71 Å apart. Its largest moments, in μB, are 0.29 on Al, 0.11 on Mg and 0.10 on Mg.", "energy_eV": {"HSE06": 1158.473}, "of_which_Kumagai_Oba_correction_eV": 0.179}], "search": {"charges_tried": [-2, -1, 0, 1, 2], "r2SCAN_relaxations_in_the_small_cell": 228, "r2SCAN_relaxations_in_the_main_cell": 23, "HSE06_relaxations": 7}, "host_crystal": {"lattice": "relaxed in r²SCAN", "primitive_cell_Å": ["2.1022 -2.1022 0.0000", "-2.1022 0.0000 -2.1022", "2.1022 2.1022 0.0000"], "atoms_Å": ["Mg 0.0000 0.0000 0.0000", "O 2.1022 0.0000 0.0000"], "static_permittivity_in_r2SCAN_xx_yy_zz": [9.8, 9.8, 9.8], "supercells": {"small": {"atoms": 78, "nearest_image_Å": 9.9}, "main": {"atoms": 160, "nearest_image_Å": 12.6, "matrix": [[1, 4, 5], [-1, -2, 3], [3, -2, -1]], "k_point": [0.23, -0.23, -0.25]}, "large": {"atoms": 350, "nearest_image_Å": 16}}}, "run_times": ["search of many r²SCAN relaxations, four at a time, in the small cell, 9 runs (78 atoms): 467 to 1,508 s each on 16 vCPUs (AMD EPYC).", "r²SCAN relaxation, in the main cell, 26 runs: 43 to 193 s each on 8 vCPUs (AMD EPYC, Intel Xeon).", "HSE06 band edges, in the primitive cell (2 atoms): 10 s on 32 vCPUs (AMD EPYC).", "r²SCAN band edges, in the primitive cell, 2 runs (2 atoms): 6 to 21 s each on 32 vCPUs (AMD EPYC).", "HSE06 relaxation, in the main cell, 8 runs: 5 to 13 s each on one H100.", "r²SCAN relaxation, in the large cell, 3 runs: 5 to 6 s each on one H100.", "PBE0 relaxation, in the main cell, 3 runs: 5 s each on one H100.", "PBE0 band edges, in the primitive cell (2 atoms): 7 s on 32 vCPUs (AMD EPYC)."]}